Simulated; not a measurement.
{"formula": "YNi2In5", "space_group": "Immm", "property": "Bader charges", "method": {"name": "r²SCAN, with Bader's analysis of the density", "program": "our DFT code", "known_error": "In our tests on over 100 crystals, our DFT code's and VASP's mean charges of an element differed by 0.01 e in the median, and by about 0.3 e at most, in perchlorates, where our DFT code's match a calculation with all the electrons."}, "notes": ["A Bader charge is not an oxidation state: in a salt it's usually smaller, and in an alloy it also counts how the atoms share the space.", "Our own script averages the atoms' charges, and gives any maximum of the density on a bond between two like atoms of a non-metal or metalloid to those atoms.", "Electrons between the atoms, as in an electride, count as an atom's unless the density has a maximum there."], "values": {"mean_charges_e": {"Y": 1.69, "Ni": -0.75, "In": -0.04}, "mean_basin_volumes_Å3": {"Y": 19.2, "Ni": 17.6, "In": 22.3}}, "structure": {"cell": {"a": 4.195, "b": 7.743, "c": 10.204}, "sites": [["Y", "2a", 0, 0, 0], ["Ni", "4j", 0.5, 0, 0.2506], ["In", "2d", 0.5, 0, 0.5], ["In", "8l", 0, 0.1969, 0.3447]], "relaxed_in": "r²SCAN", "starting_structure": "a calculated one from the Alexandria database"}, "ground_state": {"method": "r²SCAN", "program": "our DFT code", "energy_above_hull_meV_per_atom": 103, "magnetic_order": "none"}, "run_times": {"this_property": ["Our DFT code, r²SCAN single point with Bader charges (8 atoms, 540 k-points): 45 s on 4 vCPUs (Intel Xeon)."]}}